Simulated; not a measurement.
{"material": "R-3m PdCoO₂(01-15) on P-31m Ta₂N(11-2-1)", "family": "joints between two conductors", "design": {"substrate": "Ta2N", "film": "PdCoO2", "fit": 1}, "method": "One abrupt interface between two stoichiometric slabs in vacuum, at 0 K, with the film strained to the substrate. Indices are on the axes of each space group's standard setting. Each crystal was relaxed beforehand in r²SCAN+rVV10 in VASP. The learned potential PET-MAD ranked its faces and endings, and with D3 chose the arrangement, and but for magnetic metals and some other magnets set the film's thinning and inner displacements and each slab's far face, which DFT holds as they are. r²SCAN+rVV10 in our DFT code (PAW, 480 eV, dipole correction) relaxed up to 6 Å on each side of the interface, and the same atoms of each slab alone, for up to three pairs of endings. The values are those of the pair with the highest work of separation less the cost of its two cuts, which is the potential's less what the bare slabs gain in DFT.", "check_against_measurements": {"summary": "The works were compared with published values for 30 pairs. The 6 pairs of solid elements, whose values rest on estimated surface energies, were 0.27 J/m² off (root mean square), but the 24 of a metal on a carbide, nitride or boride, mostly measured as liquid drops and then raised by 28% (the median by which the solid metals' calculated surface energies exceed their liquids' measured surface tensions), were 1.3 J/m² too high on average, and their differences hardly beat predicting none (1.15 against 1.26 J/m²). The work functions of 41 faces, nearly all of elements, were 0.31 eV off, and 0.11 eV too low on average. Works between other compounds, and the distance, are unchecked. About a fifth of the library was added after this comparison: most of its magnets, ordered alloys and semimetals, every crystal of over 24 atoms, and those with Pr, Nd or a noble gas.", "properties": {"work of separation": {"bar": "missed, with an error in a change of 1.18 J/m², against a bar of 0.45 and 1.44 for predicting no change", "least_change_taken_as_resolved": "1.45 J/m²"}, "contact potential": {"bar": "missed, with an error in a change of 0.41 eV, against a bar of 0.30 and 0.82 for predicting no change", "least_change_taken_as_resolved": "0.45 eV"}}}, "warnings": ["Nothing tests how far the two crystals would react in time, or whether this interface could be grown. Other faces, endings or oxygen contents can give very different values."], "substrate": {"formula": "Ta2N", "space_group": "P-31m", "lattice_lengths_A": [5.279, 5.279, 4.923], "face": "(11-2-1)", "cells_in_the_ending": 1, "outer_planes_before_relaxing": "Ta₃N₂, Ta₃ at 0.4 Å, N at 1.3 Å, Ta₃N₂ at 2.4 Å", "on_the_relaxed_bare_face": "each element's outermost atom lies at a depth of 0.0 Å for N and 0.2 Å for Ta", "bare_work_function_eV": 4.32}, "film": {"formula": "PdCoO2", "space_group": "R-3m", "lattice_lengths_A": [2.817, 2.817, 17.74], "face": "(01-15)", "cells_in_the_ending": 1, "outer_planes_before_relaxing": "Pd, CoO₂ at 1.0 Å, Pd at 2.0 Å, CoO₂ at 3.0 Å", "on_the_relaxed_bare_face": "each element's outermost atom lies at a depth of 0.0 Å for Pd, 0.7 Å for O and 0.9 Å for Co", "note": "The lattice lengths are the unstrained crystal's, and the bare levels the strained film's.", "bare_work_function_eV": 4.28}, "fit": "5 cells of PdCoO₂(01-15) on 2 of Ta₂N(11-2-1), with [1-321] along [2-1-13], in 102.2 Å² and 210 atoms; the film is strained by +2.5% and −1.4% in the plane and +0.0% along its normal", "values": {"work_of_separation_J_per_m2": 3.64, "shortest_distance_across_A": 1.97, "contact_potential_eV": -0.04}, "standard_errors": {"contact_potential_eV": 0.73}, "definitions": {"work_of_separation_J_per_m2": "The energy to part the interface into two relaxed slabs, with the film still strained.", "shortest_distance_across_A": "The shortest distance between an atom of the substrate and one of the film.", "contact_potential_eV": "The film's work function less the substrate's, on the bare faces that join.", "standard_errors": "Rough allowances for tied endings, a field in a slab, charge in r²SCAN's bands or a semimetal's gap on the k-mesh. They aren't statistical, and leave out the method's own error."}, "search": ["the learned potential PET-MAD, with D3's dispersion, relaxed 64 placings of 4 pairs of endings, and has a work of separation of 3.96 J/m² for this one", "Ta₂N ends, before relaxing and in one cell of its face, in Ta₃N₂, Ta₃ at 0.4 Å, N at 1.3 Å, Ta₃N₂ at 2.4 Å", "PdCoO₂ ends, before relaxing and in one cell of its face, in Pd, CoO₂ at 1.0 Å, Pd at 2.0 Å, CoO₂ at 3.0 Å"], "other_endings": ["in the same DFT with PdCoO₂ ending in CoO₂, Pd at 1.1 Å, CoO₂ at 2.1 Å, which ranks 0.00 J/m² behind: contact potential +1.42 eV and work of separation 3.64 J/m², with a bare work function of 5.75 eV for PdCoO₂ and O–Ta nearest across (its joined cell's furthest atom, of Co, moved 1.00 Å)", "in the same DFT with Ta₂N ending in N, Ta₃N₂ at 1.1 Å, Ta₃ at 1.3 Å, N at 2.3 Å, which ranks 0.55 J/m² behind: contact potential +0.07 eV and work of separation 3.12 J/m², with a bare work function of 4.21 eV for Ta₂N and O–Ta nearest across (its joined cell's furthest atom, of Ta, moved 1.21 Å; less sure, for a rearranged joined cell)", "another pair of endings ties with the first, in this ranking or in the potential's alone, so its values could have come first"], "bonding": "shortest distance across 1.97 Å (O–Ta, the film's atom first); contacts within 1.17 times their covalent radii and 0.7 Å of both atoms' shortest: O–Ta 5.9 per nm² at 1.97–2.35 Å, Pd–Ta 12.7 per nm² at 2.39–2.94 Å, Co–Ta 7.8 per nm² at 2.44–3.06 Å", "structure": {"cell_A": [[7.219, 0.0, 0.0], [-2.855, 14.152, 0.0], [0.0, 0.0, 38.4]], "symbols": "N Ta Ta Ta N N Ta Ta Ta N Ta Ta Ta N N Ta Ta Ta N Ta Ta Ta N N Ta Ta Ta N Ta Ta Ta N N Ta Ta Ta N Ta Ta Ta N N Ta Ta Ta N Ta Ta Ta N N Ta Ta Ta N Ta Ta Ta N N Ta Ta Ta N Ta Ta Ta N N Ta Ta Ta N Ta Ta Ta N N Ta Ta Ta N Ta Ta Ta N N Ta Ta Ta O Co O Pd O Co O Pd O Co O Pd O Co O Pd O Co O Pd O Co O Pd O Co O Pd O Co O Pd O Co O Pd O Co O Pd O Co O Pd O Co O Pd O Co O Pd O Co O Pd O Co O Pd O Co O Pd O Co O Pd O Co O Pd O Co O Pd O Co O Pd O Co O Pd O Co O Pd O Co O Pd O Co O Pd O Co O Pd O Co O Pd O Co O Pd O Co O Pd O Co O Pd O Co O Pd", "substrate_atoms": 90, "positions_from_the_learned_potential_A": [[-0.89, 6.64, 7.64], [6.34, 0.72, 8.46], [2.99, 5.52, 8.59], [0.98, 3.06, 8.58], [4.2, 0.53, 8.43], [6.11, 2.86, 8.43], [4.01, 2.63, 8.88], [5.9, 5.01, 8.73], [2.05, 0.32, 8.73], [2.49, 3.87, 9.78], [0.96, 5.12, 10.68], [6.23, 2.77, 10.74], [4.31, 0.43, 10.75], [6.05, 4.91, 10.9], [2.18, 0.18, 10.9], [-1.4, 7.05, 11.09], [1.99, 2.3, 11.1], [3.93, 4.66, 11.1], [5.79, 1.17, 12.09], [4.32, 2.37, 13.06], [2.39, 0.01, 13.06], [6.25, 4.73, 13.06], [2.21, 2.14, 13.28], [4.12, 4.51, 13.25], [1.98, 4.28, 13.42], [3.91, 6.65, 13.43], [0.07, 1.93, 13.43], [0.49, 5.51, 14.39], [-0.96, 6.74, 15.45], [4.28, 4.33, 15.4], [2.39, 1.96, 15.47], [4.11, 6.5, 15.53], [0.29, 1.74, 15.67], [5.37, 1.58, 15.76], [0.14, 3.88, 15.7], [1.96, 6.29, 15.75], [3.84, 2.72, 16.81], [2.36, 3.99, 17.75], [0.55, 1.62, 18.02], [4.26, 6.25, 17.61], [0.29, 3.81, 17.83], [2.1, 6.13, 17.87], [0.03, 5.9, 18.36], [3.4, 1.11, 18.21], [5.5, 3.5, 17.87], [-2.31, 13.71, 7.64], [4.92, 7.79, 8.46], [1.56, 12.59, 8.59], [-0.45, 10.14, 8.58], [2.77, 7.61, 8.43], [4.68, 9.94, 8.43], [2.58, 9.71, 8.88], [4.47, 12.08, 8.73], [0.63, 7.39, 8.73], [1.06, 10.95, 9.78], [-0.47, 12.2, 10.68], [4.8, 9.85, 10.74], [2.88, 7.5, 10.75], [4.62, 11.99, 10.9], [0.75, 7.25, 10.9], [-2.82, 14.13, 11.09], [0.57, 9.38, 11.1], [2.51, 11.74, 11.1], [4.37, 8.25, 12.09], [2.89, 9.45, 13.06], [0.96, 7.09, 13.06], [4.82, 11.81, 13.06], [0.77, 9.22, 13.27], [2.69, 11.59, 13.22], [0.55, 11.36, 13.41], [2.48, 13.74, 13.42], [-1.36, 9.01, 13.41], [-0.93, 12.58, 14.39], [-2.4, 13.79, 15.45], [2.84, 11.44, 15.35], [0.94, 9.05, 15.46], [2.66, 13.58, 15.52], [-1.16, 8.83, 15.61], [3.96, 8.66, 15.79], [-1.28, 10.95, 15.72], [0.52, 13.36, 15.75], [2.4, 9.86, 16.77], [0.91, 11.12, 17.68], [-0.94, 8.79, 18.31], [2.81, 13.49, 17.6], [-1.16, 10.88, 17.86], [0.7, 13.21, 17.9], [-1.42, 12.97, 18.43], [2.04, 8.21, 18.08], [4.01, 10.78, 17.8], [1.52, 9.45, 30.76], [0.11, 10.63, 30.54], [-1.37, 11.81, 30.5], [3.04, 9.76, 29.58], [-0.12, 10.59, 28.73], [-1.59, 11.76, 28.65], [4.7, 10.1, 28.52], [1.49, 10.92, 27.6], [-1.72, 11.73, 26.75], [4.59, 10.08, 26.63], [3.1, 11.25, 26.49], [0.46, 9.23, 25.62], [4.46, 10.05, 24.75], [2.98, 11.23, 24.61], [2.06, 9.57, 24.48], [-1.12, 10.41, 23.68], [2.86, 11.19, 22.72], [1.88, 9.53, 22.61], [0.42, 10.73, 22.49], [4.57, 11.54, 21.68], [1.64, 9.48, 20.75], [0.27, 10.73, 20.47], [-0.68, 9.05, 20.25], [3.5, 9.69, 19.88], [2.09, 6.62, 30.76], [0.68, 7.8, 30.54], [-0.8, 8.98, 30.5], [3.61, 6.93, 29.58], [0.45, 7.76, 28.73], [-1.02, 8.93, 28.65], [5.27, 7.27, 28.52], [2.06, 8.09, 27.6], [-1.15, 8.9, 26.75], [5.16, 7.25, 26.63], [3.67, 8.42, 26.49], [1.03, 6.4, 25.62], [5.02, 7.21, 24.75], [3.54, 8.39, 24.61], [2.62, 6.73, 24.48], [-0.57, 7.54, 23.66], [3.41, 8.37, 22.74], [2.47, 6.7, 22.6], [0.98, 7.87, 22.48], [5.12, 8.75, 21.74], [2.31, 6.67, 20.72], [0.8, 7.81, 20.47], [-0.05, 6.11, 20.34], [4.21, 7.24, 19.83], [2.66, 3.79, 30.76], [1.25, 4.97, 30.54], [-0.23, 6.15, 30.5], [4.18, 4.1, 29.58], [1.02, 4.93, 28.73], [-0.45, 6.1, 28.65], [5.84, 4.44, 28.52], [2.63, 5.26, 27.6], [-0.58, 6.07, 26.75], [5.73, 4.42, 26.63], [4.24, 5.59, 26.49], [1.6, 3.57, 25.62], [5.59, 4.38, 24.75], [4.1, 5.56, 24.61], [3.19, 3.89, 24.48], [-0.0, 4.7, 23.65], [3.97, 5.52, 22.74], [3.03, 3.85, 22.6], [1.57, 5.04, 22.5], [5.65, 5.87, 21.7], [2.87, 3.81, 20.75], [1.41, 4.95, 20.57], [0.51, 3.32, 20.41], [4.49, 4.57, 19.76], [3.23, 0.96, 30.76], [1.82, 2.14, 30.54], [0.34, 3.32, 30.5], [4.75, 1.27, 29.58], [1.6, 2.1, 28.73], [0.12, 3.27, 28.65], [6.42, 1.61, 28.52], [3.2, 2.43, 27.6], [-0.01, 3.24, 26.75], [6.3, 1.59, 26.63], [4.81, 2.76, 26.49], [2.17, 0.74, 25.62], [6.18, 1.56, 24.73], [4.68, 2.73, 24.6], [3.77, 1.07, 24.42], [0.57, 1.86, 23.59], [4.56, 2.71, 22.7], [3.66, 1.05, 22.55], [2.15, 2.16, 22.4], [6.21, 3.04, 21.62], [3.5, 1.06, 20.37], [1.98, 2.22, 20.37], [1.02, 0.5, 19.93], [5.61, 1.4, 19.55], [0.95, 12.28, 30.76], [-0.46, 13.46, 30.54], [0.91, 0.49, 30.5], [2.47, 12.59, 29.58], [-0.69, 13.42, 28.73], [0.69, 0.44, 28.65], [4.13, 12.93, 28.52], [0.92, 13.75, 27.6], [0.56, 0.41, 26.75], [4.02, 12.91, 26.63], [2.53, 14.08, 26.49], [-0.12, 12.06, 25.62], [3.9, 12.89, 24.74], [2.41, 14.06, 24.59], [1.49, 12.4, 24.47], [-1.7, 13.24, 23.63], [2.31, 14.03, 22.7], [1.35, 12.37, 22.59], [-0.11, 13.57, 22.48], [6.8, 0.17, 21.52], [1.2, 12.36, 20.72], [-0.25, 13.57, 20.53], [-1.17, 11.98, 20.3], [3.06, 12.39, 19.76]], "relaxed_positions_A": [[-0.89, 6.64, 7.64], [6.34, 0.72, 8.46], [2.99, 5.52, 8.59], [0.98, 3.06, 8.58], [4.2, 0.53, 8.43], [6.11, 2.86, 8.43], [4.01, 2.63, 8.88], [5.9, 5.01, 8.73], [2.05, 0.32, 8.73], [2.49, 3.87, 9.78], [0.96, 5.12, 10.68], [6.23, 2.77, 10.74], [4.31, 0.43, 10.75], [6.05, 4.91, 10.9], [2.18, 0.18, 10.9], [-1.4, 7.05, 11.09], [1.99, 2.3, 11.1], [3.93, 4.66, 11.1], [5.79, 1.17, 12.09], [4.32, 2.37, 13.06], [2.39, 0.01, 13.06], [6.25, 4.73, 13.06], [2.19, 2.14, 13.28], [4.12, 4.51, 13.26], [1.98, 4.28, 13.41], [3.91, 6.65, 13.43], [0.06, 1.92, 13.44], [0.5, 5.5, 14.39], [-0.95, 6.74, 15.44], [4.3, 4.32, 15.39], [2.38, 1.99, 15.46], [4.11, 6.5, 15.52], [0.27, 1.72, 15.66], [5.34, 1.57, 15.73], [0.11, 3.91, 15.72], [1.95, 6.28, 15.74], [3.83, 2.72, 16.82], [2.33, 4.02, 17.83], [0.53, 1.62, 17.91], [4.26, 6.24, 17.57], [0.25, 3.77, 17.85], [2.15, 6.14, 17.85], [0.08, 5.86, 18.35], [3.39, 1.08, 18.26], [5.47, 3.41, 17.89], [-2.31, 13.71, 7.64], [4.92, 7.79, 8.46], [1.56, 12.59, 8.59], [-0.45, 10.14, 8.58], [2.77, 7.61, 8.43], [4.68, 9.94, 8.43], [2.58, 9.71, 8.88], [4.47, 12.08, 8.73], [0.63, 7.39, 8.73], [1.06, 10.95, 9.78], [-0.47, 12.2, 10.68], [4.8, 9.85, 10.74], [2.88, 7.5, 10.75], [4.62, 11.99, 10.9], [0.75, 7.25, 10.9], [-2.82, 14.13, 11.09], [0.57, 9.38, 11.1], [2.51, 11.74, 11.1], [4.37, 8.25, 12.09], [2.89, 9.45, 13.06], [0.96, 7.09, 13.06], [4.82, 11.81, 13.06], [0.77, 9.22, 13.27], [2.68, 11.6, 13.24], [0.55, 11.36, 13.41], [2.48, 13.74, 13.41], [-1.37, 9.02, 13.41], [-0.93, 12.57, 14.39], [-2.39, 13.77, 15.43], [2.86, 11.43, 15.35], [0.94, 9.04, 15.44], [2.67, 13.58, 15.5], [-1.16, 8.82, 15.58], [3.94, 8.66, 15.74], [-1.26, 10.97, 15.72], [0.51, 13.37, 15.74], [2.42, 9.85, 16.78], [0.94, 11.11, 17.68], [-0.96, 8.82, 18.35], [2.8, 13.47, 17.57], [-1.15, 10.87, 17.85], [0.73, 13.19, 17.88], [-1.37, 12.95, 18.42], [2.11, 8.22, 18.13], [4.04, 10.79, 17.79], [1.54, 9.47, 30.72], [0.13, 10.65, 30.51], [-1.36, 11.82, 30.47], [3.05, 9.78, 29.55], [-0.1, 10.61, 28.7], [-1.58, 11.78, 28.62], [4.72, 10.12, 28.48], [1.5, 10.94, 27.57], [-1.71, 11.75, 26.71], [4.61, 10.1, 26.59], [3.11, 11.27, 26.46], [0.47, 9.25, 25.59], [4.48, 10.07, 24.72], [2.99, 11.24, 24.58], [2.07, 9.59, 24.46], [-1.11, 10.43, 23.65], [2.88, 11.21, 22.69], [1.9, 9.55, 22.58], [0.43, 10.76, 22.47], [4.6, 11.56, 21.65], [1.7, 9.5, 20.73], [0.32, 10.74, 20.41], [-0.64, 9.07, 20.28], [3.57, 9.7, 19.85], [2.11, 6.64, 30.72], [0.7, 7.82, 30.51], [-0.79, 8.99, 30.47], [3.62, 6.95, 29.55], [0.47, 7.78, 28.7], [-1.01, 8.95, 28.62], [5.29, 7.29, 28.48], [2.08, 8.11, 27.57], [-1.14, 8.92, 26.71], [5.18, 7.27, 26.59], [3.68, 8.44, 26.46], [1.04, 6.42, 25.59], [5.04, 7.23, 24.72], [3.55, 8.41, 24.59], [2.64, 6.75, 24.45], [-0.55, 7.55, 23.63], [3.43, 8.39, 22.71], [2.49, 6.73, 22.56], [1.0, 7.88, 22.45], [5.15, 8.77, 21.73], [2.35, 6.7, 20.66], [0.83, 7.84, 20.43], [-0.04, 6.14, 20.32], [4.31, 7.28, 19.77], [2.68, 3.8, 30.72], [1.27, 4.99, 30.51], [-0.21, 6.16, 30.47], [4.2, 4.12, 29.55], [1.04, 4.95, 28.7], [-0.44, 6.12, 28.62], [5.86, 4.46, 28.48], [2.65, 5.28, 27.57], [-0.57, 6.09, 26.71], [5.75, 4.44, 26.59], [4.26, 5.61, 26.46], [1.61, 3.59, 25.59], [5.61, 4.4, 24.71], [4.12, 5.57, 24.58], [3.21, 3.91, 24.45], [0.01, 4.73, 23.62], [3.99, 5.54, 22.71], [3.05, 3.87, 22.57], [1.58, 5.07, 22.47], [5.67, 5.88, 21.67], [2.9, 3.86, 20.71], [1.44, 4.98, 20.49], [0.54, 3.37, 20.4], [4.51, 4.62, 19.72], [3.25, 0.97, 30.72], [1.84, 2.16, 30.51], [0.36, 3.33, 30.47], [4.77, 1.29, 29.55], [1.61, 2.11, 28.7], [0.13, 3.29, 28.62], [6.43, 1.63, 28.48], [3.22, 2.45, 27.57], [0.01, 3.26, 26.71], [6.32, 1.6, 26.59], [4.83, 2.78, 26.46], [2.18, 0.76, 25.59], [6.2, 1.58, 24.7], [4.7, 2.75, 24.57], [3.78, 1.09, 24.41], [0.59, 1.88, 23.55], [4.58, 2.73, 22.67], [3.67, 1.07, 22.53], [2.16, 2.19, 22.38], [6.24, 3.05, 21.59], [3.53, 1.11, 20.38], [2.01, 2.26, 20.31], [1.06, 0.55, 19.93], [5.66, 1.35, 19.51], [0.97, 12.3, 30.72], [-0.44, 13.48, 30.51], [0.93, 0.5, 30.47], [2.48, 12.61, 29.55], [-0.67, 13.44, 28.7], [0.71, 0.46, 28.62], [4.15, 12.95, 28.48], [0.93, 13.77, 27.57], [0.58, 0.43, 26.71], [4.03, 12.93, 26.59], [2.54, 14.1, 26.46], [-0.1, 12.08, 25.59], [3.92, 12.91, 24.7], [2.43, 14.07, 24.56], [1.51, 12.42, 24.45], [-1.68, 13.26, 23.6], [2.34, 14.05, 22.67], [1.37, 12.39, 22.56], [-0.1, 13.59, 22.45], [6.84, 0.19, 21.49], [1.23, 12.39, 20.7], [-0.23, 13.62, 20.47], [-1.14, 12.0, 20.28], [3.08, 12.39, 19.73]], "largest_force_eV_per_A": 0.073}, "run_times": ["structure search with the learned potential PET-MAD and D3 (210 atoms): 696 s on 16 vCPUs (AMD EPYC).", "r²SCAN+rVV10 relaxation of a slab in our DFT code, 7 runs (90 to 210 atoms): 103 to 1,081 s each on 16 vCPUs (AMD EPYC, Intel Xeon).", "r²SCAN+rVV10 single point of a slab in our DFT code, 2 runs (210 atoms): 492 to 616 s each on 60 vCPUs (AMD EPYC).", "r²SCAN+rVV10 single point of a slab in our DFT code, 5 runs (90 to 210 atoms): 115 to 503 s each on 16 vCPUs (AMD EPYC, Intel Xeon)."]}